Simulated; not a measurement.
{"film": "amorphous In–Ga–Zn oxide (In:Ga:Zn = 1:1:2)", "defect": "an oxygen vacancy", "method": "Plane-wave PAW DFT in VASP 6.6.1, with the potentials In_d, Ga_d_GW, Zn, O and H, at 450 eV, in a periodic amorphous cell of about 72 metal atoms, made self-consistent at the one k-point (¼, ¼, ¼). Each run begins with a rough one in PBEsol, which in a charged cell gives a BRMIX warning, as it starts from neutral atoms. Every run is a single point at a structure that r²SCAN relaxed in our DFT code, in a cell that a learned potential had quenched. A defect's structure is a minimum from a search about one site. It needn't be the lowest there, nor its charge the stable one. The cell has one defect for about 100 O, and a uniform background cancels any charge. Its O are matched to the perfect film's by the least movement, which also names any vacant site, and a distance from the defect is from the nearest of that site and its H. r²SCAN and LAK are meta-GGAs, and HSE06 is a screened hybrid. A shift is a core electron's binding energy, as XPS sees it, less its element's mean in the perfect cell. An initial-state shift has no hole, and is that of the depth of r²SCAN's 1s level, for the metals too. A shift with the hole comes from the cost in total energy of taking an electron from one atom's O 1s, In 3d, Ga 2p or Zn 2p shell and out of the cell, while the valence electrons relax, without spin, and the atoms and the other core electrons are held. That cost less the 1s level's depth is set against its mean over eight O, or two atoms of that metal, drawn at random from the perfect cell, and the difference is added to the initial-state shift. A defect's cell is aligned with the perfect one on the levels of the half of the atoms that lie furthest from the defect. The atoms described are any hydroxyl's O, the nearest metal to any H on metal and, where electrons are trapped, the nearby metal or pair of metals whose spheres gain most s electrons in r²SCAN. Beside an H, those must also match the metals that hold the electrons in our DFT code. If that leaves no O or no metal, the most changed one is added, which is that within 4 Å whose 1s level the defect moves most, up or down. In, Ga and Zn count as bonded to O within 2.65, 2.35 and 2.5 Å, and to H within 2.45, 2.2 and 2.25, and H to O within 1.3.", "film's_making": "The film is modelled by 8 cubic, periodic and stoichiometric cells of 162 atoms, with no surface and no hydrogen of their own. A learned potential cooled each from a melt, at 30 K/ps from 1,900 to 700 K, at no pressure. Most compositions were cooled more slowly, but those like this one then tend to crystallise. r²SCAN relaxed the cells to zero pressure, though a cube keeps a shear stress of about 1 GPa, and aged them: it put a vacancy (neutral, and +2) or a proton at each O, or a hydride beside each metal atom, relaxed, undid that and relaxed again, and kept any form that was over 0.04 eV lower with no O–O or metal–metal bond. A wider search can still find lower ones. A sputtered or ALD film isn't made so, and its structure may differ.", "known_errors": "An initial-state shift can have the wrong sign beside a defect: in our first 450 or so defects, r²SCAN's hole added 0.4 to 1.0 eV at a hydroxyl, and took 0.3 to 1.0 eV from a metal with trapped electrons, 0.2 ± 0.1 from a hydride's metal and 0.1 ± 0.2 from an O beside a vacancy. Beside a charged defect that was alone, with no free carriers, the shifts would be roughly 0.2 eV higher for each positive charge and lower for each negative one, which can be 100% of them, and that isn't added. The few drawn atoms leave the zero of the shifts with a hole unsure by about 0.04 eV, or 8% of a shift of 0.5 eV. In five defects' cells, a cutoff of 600 eV or four k-points moved r²SCAN's shifts by at most 0.01 eV, or 2% of their mean size. Between gases, such shifts were within about 5% of those of PySCF with all electrons, though each metal had only two or three gases. No larger cell was tried, and no second code has repeated a film.", "lab_check": "Against hydroxyls' measured O 1s shifts in eight crystalline hydroxides and oxyhydroxides, r²SCAN's were 14% (0.16 eV) off on average, mostly too small, which passes our bar of 25%. LAK's and HSE06's were 12% off. In amorphous InGaZnO₄, ZnGa₂O₄ and ZnAl₂O₄, seven separations of O 1s from a metal's line, less the same in that metal's own oxide, were 92% (0.23 eV) off in r²SCAN, which misses that bar, though the sources themselves scatter by 0.1 to 0.3 eV. The shifts of metal–metal bonds in GaSe and InSe had the right sign and were 33% too small, but are too few for a test. No shift at a vacancy or a hydride was checked.", "series": "XPS shifts: oxygen vacancies in amorphous In–Ga–Zn oxide (In:Ga:Zn = 1:1:2)", "cell": {"name": "cell 4, site 85", "atoms_with_no_defect": "In18 Ga18 Zn36 O90", "side_Å": 12.73, "film's_density_g/cm³": 5.67}, "charge": "0", "metals_about_the_vacant_site_in_the_perfect_film": "GaZn2", "atoms_within_4_Å_of_the_defect_or_described_below,_by_their_numbers_in_this_cell,_xyz_in_Å": "the vacant site: 0.00 0.00 0.00; Ga 20: -0.49 -0.91 1.13; Zn 39: -0.27 -0.71 -1.42; Zn 67: 1.92 0.45 0.08; O 154: -0.72 0.11 2.67; O 121: 1.49 -1.32 -2.12; O 86: 0.71 -2.34 1.59; O 136: -2.35 -1.48 1.34; O 109: 1.93 2.03 1.33; O 74: -0.25 0.47 -3.08; O 146: -1.89 -1.76 -1.96; O 132: 2.43 1.73 -1.37; O 141: 3.39 -0.77 0.08; Zn 54: 0.47 3.36 0.82; Zn 70: -2.50 -2.53 -0.27; O 96: -1.26 3.45 0.03; Ga 19: 1.49 -0.25 -3.69", "atoms": [{"line": "O 1s of atom 109", "is": "the most changed O within 4 Å", "neighbours_(and_how_many_O_each_metal_has)": "Zn at 1.97 Å (4 O), Zn at 2.01 Å (3 O), Zn at 2.03 Å (4 O), In at 2.17 Å (6 O)", "from_the_defect_Å": 3.1, "in_the_perfect_film": "Zn at 1.94 Å (4 O), Zn at 2.02 Å (4 O), Zn at 2.05 Å (4 O), In at 2.14 Å (6 O)", "moved_from_there_Å": 0.08, "initial-state_shift_in_r²SCAN_eV": 0.1, "of_which_the_change_from_the_perfect_film_eV": 0.22, "shift_with_the_hole_eV": {"r²SCAN": -0.21, "LAK": -0.23, "HSE06": -0.22}}, {"line": "Ga 2p of atom 20", "is": "a metal with a share of the trapped electrons", "neighbours": "O at 1.86, 1.92 and 1.96 Å; nearest metal Zn at 2.57 Å", "from_the_defect_Å": 1.54, "in_the_perfect_film": "O at 1.82, 1.82, 1.87 and 1.88 Å; nearest metal Zn at 3.02 Å", "moved_from_there_Å": 0.29, "s_electrons_gained_in_r²SCAN": 0.09, "initial-state_shift_in_r²SCAN_eV": 0.28, "of_which_the_change_from_the_perfect_film_eV": 0.4, "shift_with_the_hole_eV": {"r²SCAN": -0.22, "LAK": -0.23, "HSE06": -0.23}}], "other_atoms_within_4_Å": {"columns": "the atom (and its neighbours), its distance from the defect in Å, its initial-state shift in r²SCAN, and the change in that from the perfect film, in eV", "rows": ["Zn 39 (3 O, was 4 O) 1.61 0.58 0.99", "Zn 67 (3 O, was 4 O) 1.98 0.39 0.94", "O 154 (Ga2Zn) 2.77 0.08 0.02", "O 121 (InGaZn2) 2.91 -0.49 0.02", "O 86 (InGa2) 2.92 -0.14 -0.15", "O 136 (InGaZn2) 3.09 0.05 -0.15", "O 74 (InGaZn2) 3.13 -0.14 -0.09", "O 146 (GaZn2) 3.25 -0.08 -0.13", "O 132 (In2Zn2) 3.28 -0.42 0.15", "O 141 (GaZn2) 3.47 -0.46 0.13", "Zn 54 (4 O) 3.49 -0.02 0.09", "Zn 70 (4 O) 3.57 0.20 -0.04", "O 96 (InZn2) 3.68 -0.41 0.06", "Ga 19 (5 O) 3.99 -0.05 -0.04"]}, "initial-state_shifts_in_r²SCAN_of_the_cell's_89_O": {"mean_change_from_the_perfect_film_of_the_10_within_4_Å_eV": 0.01, "greatest_eV": {"here": 0.8, "at_the_same_sites_in_the_perfect_film": 0.8}, "number_over_+0.8_eV": {"here": 1, "at_the_same_sites_in_the_perfect_film": 0}}, "mean_seconds_for_one_hole_on_16_vCPUs,_with_the_last_two_starting_from_r²SCAN's_orbitals": {"the start in PBEsol": 351, "r²SCAN": 478, "LAK": 519, "HSE06": 3488}, "run_times": ["r²SCAN ground state, with core levels and field gradients, in VASP, 2 runs (161 to 162 atoms): 454 to 636 s each on 16 vCPUs (AMD EPYC, Intel Xeon).", "single points with a core hole in r²SCAN, then LAK, then HSE06, in VASP, 2 runs (161 atoms): 4,727 to 4,949 s each on 16 vCPUs (AMD EPYC).", "LAK ground state, with core levels and field gradients, in VASP (161 atoms): 720 s on 16 vCPUs (AMD EPYC).", "HSE06 ground state, with core levels and field gradients, in VASP (161 atoms): 2,216 s on 16 vCPUs (AMD EPYC)."]}